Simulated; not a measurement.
{"formula": "Rb3KMo2O8", "space_group": "P-3m1", "property": "refractive index and optical absorption", "method": {"name": "r²SCAN by independent particles, moved to HSE06's gap, without excitons, local fields, phonons or spin–orbit coupling", "program": "dft", "known_error": "In our tests on 54 crystals with direct gaps over 1.2 eV, it missed the refractive index measured below the gap by 3% on average, while Abbe numbers were about a quarter too high, and absorption near the edge was often only half the measured."}, "notes": ["The onsets share the error of HSE06's gap. In our tests on 35 oxides of early transition metals to which it gave over 4 eV, HSE06's gap was always wider than the measured one, mostly an edge of absorption, by 1.0 eV on average.", "The remaining notes are on the crystal's structure and ground state.", "In a wide-gap oxide of Ti, V, Nb, Ta, Mo or W, the gap in r²SCAN is typically 0 to 15% below the measured edge of absorption, by our tests."], "structure": {"cell": {"a": 6.324, "c": 8.09}, "sites": [["Rb", "1a", 0, 0, 0], ["Rb", "2d", "1/3", "2/3", 0.3406], ["K", "1b", 0, 0, 0.5], ["Mo", "2d", "1/3", "2/3", 0.7929], ["O", "2d", "1/3", "2/3", 0.0097], ["O", "6i", 0.1823, 0.8177, 0.7137]], "relaxed_in": "r²SCAN", "starting_structure": "a calculated one from the Alexandria database"}, "values": {"refractive_index_at_long_wavelengths": 1.73, "electronic_permittivity": 3.0, "refractive_index_at_589_nm": 1.76, "refractive_index_at_589_nm_by_polarisation": {"across c": 1.75, "along c": 1.79}, "birefringence_at_long_wavelengths": 0.035, "birefringence_at_589_nm": 0.038, "abbe_number": 36, "onset_of_direct_absorption_at_1_per_μm_eV": 6.21, "onset_above_band_gap_eV": 0.07, "onset_of_direct_absorption_at_10_per_μm_eV": 6.25, "direct_absorption_at_589_nm_per_μm": 0, "efficiency_of_an_ideal_solar_cell_0.5_μm_thick_by_direct_absorption_percent": 0.0}, "ground_state": {"method": "r²SCAN", "program": "dft", "energy_above_hull_meV_per_atom": 7, "magnetic_order": "none"}, "notes_on_the_results": {"notes": ["Every transition is moved up by 1.10 eV, which makes the least direct gap 6.14 eV, as in HSE06. That is also its band gap.", "The transition across r²SCAN's least direct gap, at M, is forbidden or nearly so: its Kane energy 2|p|²/m is under 0.01 eV. The first transition at that point whose mean Kane energy is 1 eV or more lies 0.12 eV higher.", "Up to 13 eV, the mean ε₂, smoothed by 0.1 eV, has peaks of 7.4 at 6.5 eV, 4.5 at 8.4 eV, 6.0 at 9.5 eV and 4.8 at 11.2 eV."]}, "run_times": {"this_property": ["HSE06 single point with band energies (14 atoms, 18 k-points, bands at 3 k-points): 17 s on 16 vCPUs (Intel Xeon).", "r²SCAN single point with independent-particle optics (14 atoms, 72 k-points, 121 bands, k·p interpolation between the k-points): 38 s on 4 vCPUs (Intel Xeon).", "r²SCAN single point with independent-particle optics (14 atoms, 72 k-points, 1 k-point for the optics, 42 empty bands): 16 s on 4 vCPUs (Intel Xeon).", "Together these used 8.1 vCPU-minutes."]}}